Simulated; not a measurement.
{"material": "amorphous Ta₇₂Sr₂₈ oxide", "family": "amorphous high-κ oxides", "design": {"base": "Ta", "second": "Sr", "second_percent": 28, "third": null, "third_percent": 0, "fourth": null, "fourth_percent": 0, "nitrogen": 0}, "nominal_atomic_percent": {"O": 67.53, "Sr": 9.09, "Ta": 23.38}, "method": "One cell of this glass, which learned potentials quenched from the melt and DFT then relaxed. One cell's values scatter about the glass's. Springs kept the hot anions from pairing. So fast a quench leaves more disorder than a real glass has, and the composition may really crystallise or unmix. VASP then calculated the cells in r²SCAN+rVV10 at one k-point, without spin. A cell counts as relaxed if no force is over 0.15 eV/Å. A learned potential proposes how the ions follow a strain or a field, and directions in which it slides are pinned. That can leave one cell's modulus a fifth too high. The moduli are Voigt's averages, an upper bound. Neighbours are counted within 1.32 times the cation's usual distance to its three nearest anions, and their means are over the cations. The mean bond length averages each kind of bond's median. The formation energy is from the elements' crystals and molecules, whose runs had their own cutoff and k-meshes, with no correction. The electrons' responses are plain r²SCAN's. The spectrum is of independent electrons on a finer mesh, with the empty bands raised by HSE06's shift. Tauc's line is fitted where α is 30,000 to 200,000 per cm, and no gap is given where it ends well below the cells' lowest transitions. The index is at 633 nm, from ε∞ in a finite field, with that spectrum's dispersion.", "check_against_measurements": {"summary": "Against measurements on dense films and bulk glasses of oxides and oxynitrides, this method's mean error, and its root-mean-square error in a change, were: density 1% low and 5% (45 cases); Young's modulus 18% low and 21% (29 cases); index 1% high and 3% (34 cases); dielectric constant κ 3% low and 37% (76 cases); Tauc gap 13% low and 23% (31 cases, and 1 with no value). Over amorphous materials of all sorts, they were 1% high and 2% for 50 bond lengths, and 1% high and 13% for 53 coordination numbers. No formation energy or thermal conductivity was compared.", "properties": {"density": {"bar": "met", "least_change_taken_as_resolved": "12%"}, "Young's modulus": {"bar": "missed, with an error in a change of 21% (23% among films), against a bar of 11% and 64% for predicting no change", "least_change_taken_as_resolved": "26%"}, "refractive index": {"bar": "missed, with an error in a change of 4.1% among films, against a bar of 3.5% and 19% for predicting no change", "least_change_taken_as_resolved": "7%"}, "dielectric constant κ": {"bar": "missed, with an error in a change of 37% (45% among films), against a bar of 15% and 90% for predicting no change", "least_change_taken_as_resolved": "57%"}, "Tauc gap": {"bar": "missed, with an error in a change of 23%, against a bar of 9% and 39% for predicting no change", "least_change_taken_as_resolved": "26%"}, "mean bond length": {"bar": "missed, with an error in a change of 2.7% among films, against a bar of 2% and 22% for predicting no change", "least_change_taken_as_resolved": "4%"}, "mean coordination number": {"bar": "missed, with an error in a change of 13% (15% among films), against a bar of 10% and 69% for predicting no change", "least_change_taken_as_resolved": "17%"}}}, "atoms_in_the_cell": {"O": 70, "Sr": 10, "Ta": 24}, "density_g_per_cm3": 7.187, "youngs_modulus_gpa": 81.155, "mean_coordination": 6.441, "mean_bond_length_angstrom": 2.202, "formation_energy_ev_per_atom": -3.175, "static_dielectric_constant": 19.82, "refractive_index": 2.01, "tauc_gap_ev": 4.922, "bulk_modulus_gpa": 69.497, "shear_modulus_gpa": 31.085, "electronic_dielectric_constant": 3.895, "hse06_gap_between_levels_at_gamma_ev": 4.808, "failures": [], "structure_from_the_learned_potential": {"cubic_cell_side_angstrom": 11.425, "positions_angstrom": {"O": [[7.166, 2.05, 3.928], [4.221, 9.413, 7.547], [5.766, 4.629, 4.435], [8.857, 4.191, 1.142], [0.387, 6.858, 0.561], [7.942, 3.511, 9.675], [9.286, 2.327, 5.645], [6.611, 6.96, 10.904], [0.347, 1.228, 6.401], [10.49, 5.919, 5.154], [9.728, 1.385, 10.365], [0.176, 0.944, 0.921], [3.716, 6.902, 3.459], [7.887, 10.924, 8.45], [9.063, 7.344, 0.995], [2.933, 0.369, 5.929], [8.501, 7.54, 3.903], [1.464, 10.193, 2.979], [9.715, 8.992, 9.801], [11.089, 3.636, 4.558], [3.287, 3.199, 8.464], [6.755, 6.114, 2.32], [2.364, 8.358, 5.475], [4.608, 3.836, 11.072], [11.026, 3.551, 10.909], [4.625, 0.97, 3.495], [9.86, 4.192, 7.446], [7.05, 8.473, 8.18], [9.639, 1.913, 2.87], [2.117, 9.878, 10.483], [0.929, 7.063, 7.046], [11.325, 9.387, 0.179], [2.65, 5.848, 8.356], [0.686, 2.59, 8.664], [1.337, 4.311, 2.342], [1.704, 9.483, 8.021], [3.525, 3.403, 3.528], [6.046, 3.258, 2.044], [3.374, 8.061, 9.452], [2.935, 5.91, 11.001], [5.982, 11.056, 6.447], [2.34, 1.929, 11.154], [5.066, 2.133, 5.705], [7.382, 9.538, 0.996], [7.868, 5.371, 5.957], [2.445, 8.359, 1.174], [9.476, 7.264, 7.619], [0.33, 0.159, 9.643], [10.647, 10.073, 7.778], [2.827, 0.532, 8.472], [6.035, 7.399, 4.888], [8.513, 9.526, 6.034], [5.16, 11.271, 1.255], [10.213, 11.181, 4.559], [4.725, 9.877, 4.162], [0.619, 7.704, 9.67], [1.729, 5.444, 4.872], [10.248, 9.378, 2.575], [7.953, 1.862, 0.761], [0.682, 7.371, 3.192], [9.748, 6.01, 10.077], [8.512, 4.461, 3.679], [10.827, 8.586, 5.107], [5.302, 5.087, 8.592], [2.216, 3.149, 6.035], [4.119, 6.97, 6.459], [5.167, 10.799, 9.563], [5.464, 8.344, 1.965], [7.626, 10.313, 3.451], [1.057, 1.737, 3.785]], "Sr": [[10.596, 5.424, 2.34], [4.179, 4.544, 6.405], [4.096, 5.178, 1.719], [0.189, 5.166, 8.698], [2.465, 0.756, 1.932], [7.641, 5.794, 8.645], [9.751, 1.246, 7.92], [0.937, 10.368, 5.675], [9.463, 11.151, 0.895], [5.648, 1.717, 11.162]], "Ta": [[6.248, 10.17, 8.086], [7.103, 7.556, 1.066], [1.877, 1.929, 7.388], [3.32, 10.272, 9.045], [4.184, 8.013, 4.731], [9.005, 8.958, 7.777], [9.106, 3.06, 10.973], [8.024, 2.939, 2.437], [2.728, 7.606, 7.585], [4.615, 0.299, 5.277], [10.66, 1.581, 4.463], [7.209, 6.096, 4.242], [3.862, 4.603, 9.57], [10.282, 7.477, 10.984], [9.488, 4.299, 5.681], [0.237, 9.761, 9.45], [0.661, 8.883, 2.047], [1.635, 3.698, 4.019], [5.406, 2.826, 3.853], [2.138, 7.6, 10.954], [9.177, 9.354, 4.226], [0.561, 1.812, 10.776], [0.568, 7.015, 5.152], [6.022, 10.082, 2.331]]}}, "structure_relaxed_by_dft": {"cubic_cell_side_angstrom": 11.356, "positions_angstrom": {"O": [[7.294, 2.281, 4.041], [4.301, 9.413, 7.517], [5.731, 4.62, 4.381], [8.768, 4.21, 1.076], [0.222, 6.883, 0.615], [7.911, 3.471, 9.485], [9.301, 2.293, 5.608], [5.693, 7.183, 11.2], [0.37, 1.202, 6.363], [10.448, 5.87, 5.096], [9.702, 1.411, 10.27], [0.175, 0.911, 0.885], [3.694, 6.606, 3.449], [7.938, 10.776, 8.488], [8.591, 7.502, 0.708], [2.941, 0.438, 6.013], [8.461, 7.517, 3.789], [1.466, 10.089, 2.914], [9.656, 8.936, 9.662], [11.045, 3.593, 4.41], [3.318, 3.157, 8.37], [6.574, 6.13, 2.319], [2.389, 8.258, 5.343], [4.7, 3.816, 10.929], [10.973, 3.569, 10.885], [5.187, 0.75, 3.651], [9.844, 4.179, 7.372], [7.097, 8.311, 8.206], [9.584, 1.868, 2.782], [2.097, 9.749, 10.439], [0.953, 7.064, 6.984], [11.202, 9.341, 0.115], [2.698, 5.811, 8.196], [0.705, 2.552, 8.633], [1.489, 4.23, 2.287], [1.768, 9.444, 7.953], [3.543, 3.106, 3.489], [6.011, 3.1, 2.033], [3.393, 7.989, 9.364], [2.806, 5.75, 10.836], [6.08, 11.131, 6.645], [2.349, 1.987, 11.099], [5.016, 2.164, 5.737], [6.929, 9.7, 1.078], [7.816, 5.268, 5.891], [2.418, 8.202, 1.145], [9.524, 7.163, 7.505], [0.346, 0.143, 9.578], [10.634, 9.976, 7.657], [2.872, 0.54, 8.541], [6.071, 7.363, 4.889], [8.377, 9.426, 5.963], [4.758, 11.257, 1.329], [10.158, 11.081, 4.512], [4.582, 9.916, 4.379], [0.601, 7.621, 9.617], [1.719, 5.367, 4.829], [10.154, 9.297, 2.491], [7.896, 1.866, 0.687], [0.673, 7.295, 3.138], [9.649, 5.936, 10.012], [8.526, 4.522, 3.57], [10.76, 8.535, 5.05], [5.321, 5.104, 8.466], [2.212, 3.125, 5.985], [4.172, 6.985, 6.342], [5.198, 10.642, 9.648], [5.303, 8.478, 2.543], [7.587, 10.362, 3.455], [1.087, 1.654, 3.776]], "Sr": [[10.667, 5.266, 2.26], [4.132, 4.582, 6.325], [4.072, 5.024, 1.638], [0.222, 5.18, 8.621], [2.42, 0.767, 1.909], [7.679, 5.672, 8.387], [9.713, 1.219, 7.844], [1.021, 10.316, 5.545], [9.354, 11.086, 0.859], [5.52, 1.623, 11.109]], "Ta": [[6.282, 10.015, 8.185], [6.677, 7.729, 1.197], [1.918, 1.883, 7.341], [3.348, 10.191, 9.054], [4.24, 7.889, 4.532], [9.012, 8.855, 7.661], [9.039, 3.082, 10.838], [7.987, 2.948, 2.367], [2.772, 7.589, 7.457], [4.691, 0.257, 5.483], [10.606, 1.547, 4.389], [7.22, 6.073, 4.158], [3.893, 4.578, 9.455], [10.072, 7.458, 10.913], [9.462, 4.273, 5.599], [0.251, 9.682, 9.369], [0.632, 8.79, 1.968], [1.683, 3.613, 3.998], [5.465, 2.801, 3.924], [2.142, 7.505, 10.822], [9.108, 9.335, 4.169], [0.571, 1.833, 10.687], [0.6, 6.99, 5.087], [5.781, 10.345, 2.581]]}}, "run_times": ["melt and quench on the learned potential PET-MAD-S 1.6 (with VASP's single points, to correct its pressure), 6 runs (102 to 104 atoms): 4,953 to 8,450 s each on 4 vCPUs (AMD EPYC).", "r²SCAN+rVV10 relaxation in VASP, 6 runs (102 to 104 atoms): 557 to 1,632 s each on 16 vCPUs (AMD EPYC, Intel Xeon).", "r²SCAN response to a field in VASP, 4 runs (102 to 104 atoms): 935 to 3,494 s each on 16 vCPUs (AMD EPYC, Intel Xeon).", "r²SCAN response to a field in VASP (again, by damped steps, as the Born charges had missed their sum rule) (102 atoms): 3,968 s on 16 vCPUs (AMD EPYC).", "r²SCAN+rVV10 force constants in VASP, 4 runs (102 to 104 atoms): 395 to 772 s each on 16 vCPUs (AMD EPYC, Intel Xeon).", "r²SCAN+rVV10 elastic constants in VASP, 5 runs (102 to 104 atoms): 896 to 1,693 s each on 16 vCPUs (AMD EPYC, Intel Xeon).", "HSE06 levels in VASP, 4 runs (102 to 104 atoms): 137 to 237 s each on 16 vCPUs (AMD EPYC, Intel Xeon).", "r²SCAN optical spectrum in VASP, 4 runs (102 to 104 atoms): 671 to 1,007 s each on 16 vCPUs (AMD EPYC, Intel Xeon).", "r²SCAN+rVV10 elastic constants in VASP, with no result: 1,144 s on 16 vCPUs (AMD EPYC)."]}